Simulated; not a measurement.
{"formula": "Zr5Zn2Bi", "space_group": "I4/mcm", "property": "relaxed structure and formation energy", "method": {"name": "r²SCAN", "program": "our DFT code", "known_error": "On alloys and other crystals with few anions or none in our tests, it missed measured formation enthalpies by 0.05 eV per atom and volumes by 1.5% on average. Its competing phases and elements may have used any of our builds. Put on one zero, their energies agreed within 0.13 meV per atom in nine of ten, but about one magnetic run in fifty ended in another state."}, "notes": ["A learned potential took the relaxation's first steps, and DFT finished it. No distortion of lower symmetry was looked for, except any that an order of spins or orbitals brings, so the crystal may be unstable against one.", "The values with spin–orbit coupling rest on a further run, with no atom moved and the spins started along c. All the others leave it out. In our tests on six compounds, our DFT code and VASP differed by 0.01 eV per atom on average in the coupling's effect on the formation energy.", "The hull is built from a list of measured and predicted phases of these elements, in the same method. Most of those were relaxed by a learned potential and then loosely by DFT, which in a few left the potential's cell as it was.", "In our tests the cohesive energies of 22 transition metals missed by 0.4 eV per atom on average, and a compound carries its elements' errors in proportion.", "Without spin–orbit coupling, which lowers free atoms of Tl, Pb, Bi and Po, the cohesive energy is too high.", "The states at the Fermi level are averaged over about 0.1 eV.", "A label such as Zr1 counts that element's sites, in the structure's order.", "The formation energy is relative to ω-Zr (lower in r²SCAN than its usual form), hcp Zn and rhombohedral Bi.", "Our list of phases has no other structure of this formula, so none was compared.", "r²SCAN can give a metal moments that are too large, or that the real one lacks, and can choose the wrong order."], "values": {"formation_energy_eV_per_atom": -0.301, "energy_above_hull_meV_per_atom": 53, "cohesive_energy_eV_per_atom": 4.51, "band_gap_eV": 0.0, "states_at_fermi_level_per_eV_per_atom": 0.63, "unenhanced_sommerfeld_coefficient_mJ_per_K2_per_mol_of_atoms": 1.48, "density_g_per_cm3": 7.69, "volume_Å3_per_atom": 21.47, "magnetic_order": "ferromagnetic", "kind_of_order_is_decided_in_this_method": true, "net_moment_μB_per_formula_unit": 4.42, "formation_energy_with_spin_orbit_eV_per_atom": -0.288, "band_gap_with_spin_orbit_eV": 0.0, "states_at_fermi_level_with_spin_orbit_per_eV_per_atom": 0.63, "dimensions_of_bonding": 3, "is_polar": false, "nearest_neighbours_Å": {"Zn–Zn": 2.68, "Zr–Zn": 2.84, "Zr–Bi": 3.05}, "neighbours": {"Zr1": "4 Zn at 2.86 Å, 2 Bi at 3.23 Å and 8 Zr at 3.31 Å", "Zr2": "3 Zn (2 at 2.84 and 1 at 2.85 Å), 2 Bi at 3.05 Å and 6 Zr at 3.28 to 3.60 Å", "Zn": "1 Zn at 2.68 Å and 8 Zr (4 at 2.84, 2 at 2.85 and 2 at 2.86 Å)", "Bi": "10 Zr (8 at 3.05 and 2 at 3.23 Å)"}, "lowest_mixture_of_other_formulas": [{"formula": "Zr6ZnBi2", "space_group": "P-62m", "share_of_atoms": 0.562, "formation_energy_eV_per_atom": -0.413, "structure_is_from": "OQMD"}, {"formula": "ZrZn", "space_group": "Pm-3m", "share_of_atoms": 0.375, "formation_energy_eV_per_atom": -0.322, "structure_is_from": "the Materials Project"}, {"formula": "Zr", "share_of_atoms": 0.062}], "energy_above_that_mixture_meV_per_atom": 53}, "structure": {"cell": {"a": 7.292, "c": 12.924}, "sites": [["Zr", "4c", 0, 0, 0], ["Zr", "16l", 0.1616, 0.6616, 0.1447], ["Zn", "8h", 0.3701, 0.8701, 0], ["Bi", "4a", 0, 0, 0.25]], "relaxed_in": "r²SCAN", "before_relaxation": {"source": "a calculated one from the Alexandria database", "space_group": "I4/mcm", "cell": {"a": 7.349, "c": 12.695}, "sites": [["Zr", "4c", 0, 0, 0], ["Zr", "16l", 0.1554, 0.6554, 0.1502], ["Zn", "8h", 0.3645, 0.8645, 0], ["Bi", "4a", 0, 0, 0.25]]}}, "run_times": {"relaxation_and_ground_state": ["The learned potential PET-MAD, first guess at the structure, which DFT may not use (16 atoms): 16 s on 4 vCPUs (AMD EPYC).", "Our DFT code, r²SCAN single point, 6 runs (16 atoms): from 14 s (5×5×5 k-mesh, light settings) to 74 s (5×5×5 k-mesh, spin-polarised, light settings) on 4 vCPUs (Intel Xeon), summing to 4.0 min.", "Our DFT code, r²SCAN single point, 12 runs (spin-polarised): from 12 s (32 atoms, 64 k-points, light settings) to 2.4 min (64 atoms, 64 k-points) on 16 vCPUs, summing to 8.9 min.", "Our DFT code, r²SCAN relaxation, 3 runs (spin-polarised): from 44 s (32 atoms, 75 k-points, 5 steps) to 92 s (64 atoms, 32 k-points, 5 steps) on 16 vCPUs, summing to 3.5 min.", "Our DFT code, r²SCAN single point, 5 runs (16 atoms, 5×5×5 k-mesh, spin-polarised, light settings): 68 s to 7.5 min each on 16 vCPUs (Intel Xeon), summing to 20 min.", "Our DFT code, r²SCAN single point with band energies (16 atoms, 256 k-points, bands at 70 k-points, spin-polarised): 24 s on 16 vCPUs (AMD EPYC).", "Our DFT code, r²SCAN single point with density of states (16 atoms, 75 k-points, 600-point k-mesh for the density of states, spin-polarised): 36 s on 16 vCPUs (Intel Xeon).", "Our DFT code, r²SCAN+SOC single point with density of states (16 atoms, 75 k-points, 600-point k-mesh for the density of states): 97 s on 16 vCPUs (Intel Xeon).", "Together these used 9.8 vCPU-hours."]}}